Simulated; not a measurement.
{"formula": "Ba4AsPCl2", "space_group": "P2/m", "property": "relaxed structure and formation energy", "method": {"name": "r²SCAN+rVV10", "program": "dft"}, "notes": ["A learned potential took the relaxation's first steps, and DFT finished it. No distortion of lower symmetry was looked for, except any that an order of spins or orbitals brings, so the crystal may be unstable against one.", "The hull is built from a list of measured and predicted phases of these elements, in the same method. Most of those were relaxed by a learned potential and then loosely by DFT, which in a few left the potential's cell as it was.", "A label such as Ba1 counts that element's sites, in the structure's order.", "The formation energy is relative to bcc Ba, grey As, black P (measured enthalpies usually start from red P or else from white P, which lies higher) and Cl₂ molecules.", "Our list of phases has no other structure of this formula, so none was compared.", "The gap in r²SCAN+rVV10 is typically 20 to 30% too narrow, by our tests."], "structure": {"cell": {"a": 8.116, "b": 4.685, "c": 7.911, "beta": 110}, "sites": [["Ba", "2m", 0.2603, 0, 0.7716], ["Ba", "2n", 0.2466, 0.5, 0.2298], ["As", "1a", 0, 0, 0], ["P", "1e", 0.5, 0.5, 0], ["Cl", "1f", 0, 0.5, 0.5], ["Cl", "1g", 0.5, 0, 0.5]], "relaxed_in": "r²SCAN+rVV10", "before_relaxation": {"source": "a calculated one from the Alexandria database", "space_group": "P2/m", "cell": {"a": 8.175, "b": 4.704, "c": 8.179, "beta": 109.42}, "sites": [["Ba", "2m", 0.263, 0, 0.777], ["Ba", "2n", 0.2467, 0.5, 0.2255], ["As", "1a", 0, 0, 0], ["P", "1e", 0.5, 0.5, 0], ["Cl", "1f", 0, 0.5, 0.5], ["Cl", "1g", 0.5, 0, 0.5]]}}, "values": {"formation_energy_eV_per_atom": -2.014, "energy_above_hull_meV_per_atom": 1, "cohesive_energy_eV_per_atom": 4.28, "band_gap_eV": 1.26, "gap_is_direct": true, "least_direct_gap_eV": 1.26, "density_g_per_cm3": 4.27, "volume_Å3_per_atom": 35.34, "magnetic_order": "none", "dimensions_of_bonding": 3, "is_polar": false, "nearest_neighbours_Å": {"Ba–P": 3.18, "Ba–As": 3.21, "Ba–Cl": 3.36}, "neighbours": {"Ba1": "2 P at 3.18 Å, 1 As at 3.22 Å and 3 Cl (1 at 3.36 and 2 at 3.39 Å) [BaP₂AsCl₃ octahedron, angles 88 to 95°]", "Ba2": "1 P at 3.18 Å, 2 As at 3.21 Å and 3 Cl (2 at 3.36 and 1 at 3.39 Å) [BaPAs₂Cl₃ octahedron, angles 88 to 94°]", "As": "6 Ba (4 at 3.21 and 2 at 3.22 Å)", "P": "6 Ba at 3.18 Å", "Cl1": "6 Ba at 3.39 Å", "Cl2": "6 Ba at 3.36 Å"}, "lowest_mixture_of_other_formulas": [{"formula": "Ba2AsCl", "space_group": "R-3m", "share_of_atoms": 0.5, "formation_energy_eV_per_atom": -2.033, "structure_is_by_analogy": true}, {"formula": "Ba2PCl", "space_group": "R-3m", "share_of_atoms": 0.5, "formation_energy_eV_per_atom": -1.997, "structure_is_from": "the Materials Project"}], "energy_above_that_mixture_meV_per_atom": 1}, "notes_on_the_results": {"notes": ["Through its 1 As, 2 P and 3 Cl, Ba1 shares edges with 12 Ba, and corners with 6 Ba (Ba–P/As/Cl–Ba 180°). Through its 2 As, 1 P and 3 Cl, Ba2 shares edges with 12 Ba, and corners with 6 Ba (Ba–P/As/Cl–Ba 180°).", "No moments survive from a start with parallel spins.", "The band gap is direct, at Γ. The conduction bands are as low at the zone-boundary point k = (0.5, 0.5, −0.5), to within 0.01 eV. Here k is in the reciprocal axes of the conventional cell."], "on_the_method": {"known_error": "On compounds with a large volume per atom in our tests, it missed measured formation enthalpies by 0.06 eV per atom and volumes by 1.7% on average. Its competing phases and elements may have used any of our builds. Put on one zero, their energies agreed within 0.13 meV per atom in nine of ten, but about one magnetic run in fifty ended in another state."}}, "run_times": {"relaxation_and_ground_state": ["The learned potential PET-MAD, first guess at the structure, which DFT may not use (8 atoms): 10 s on 4 vCPUs (AMD EPYC).", "r²SCAN+rVV10 single point (8 atoms, 32 k-points, spin-polarised): 12 s on 4 vCPUs (Intel Xeon).", "r²SCAN+rVV10 relaxation (8 atoms, 32 k-points, 6 steps): 23 s on 4 vCPUs (Intel Xeon).", "r²SCAN+rVV10 relaxation (8 atoms, 128 k-points, 4 steps): 15 s on 16 vCPUs (Intel Xeon).", "r²SCAN+rVV10 single point with band energies (8 atoms, 32 k-points, bands at 96 k-points): 13 s on 16 vCPUs (Intel Xeon).", "r²SCAN+rVV10 single point with band energies (8 atoms, 32 k-points, bands at 22 k-points): 14 s on 4 vCPUs (Intel Xeon).", "Together these used 11 vCPU-minutes."]}}